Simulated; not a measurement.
{"formula": "Rh2MnIn", "space_group": "Fm-3m", "property": "magnetocrystalline anisotropy and orbital moments", "method": {"name": "r²SCAN with spin–orbit coupling, in the projected form, by second variation, summed by tetrahedra", "program": "dft", "known_error": "On 20 ferromagnetic metals in our tests, given their measured structures and orders, it had the measured easy direction for 16 and the anisotropy constant within a factor of two for 10, but another order can reverse its sign. r²SCAN has no unique form for spins that can tilt. On 60 random magnets with small cells, in the DFT code but with smearing, older PAW data and coarser k-meshes, the spin–orbit part in its multicollinear form, which we trust less, differed from the projected form's by a median of 21%, and had the other sign for 6. In the projected form, second variation came within 10% of self-consistent runs for 56 of the 58 of those that had both."}, "notes": ["The anisotropy is for 0 K, and includes the dipolar energy. We haven't tested the orbital moments against measurements.", "The remaining notes are on the crystal's structure and ground state.", "r²SCAN can give a metal moments that are too large, or that the real one lacks, and can choose the wrong order."], "caution": "The crystal's structure or ground state is in some doubt; see the notes after the results.", "structure": {"cell": {"a": 6.252}, "sites": [["Rh", "8c", 0.25, 0.25, 0.25], ["Mn", "4a", 0, 0, 0], ["In", "4b", 0.5, 0.5, 0.5]], "relaxed_in": "r²SCAN", "starting_structure": "a calculated one from the Open Quantum Materials Database"}, "values": {"anisotropy_constant_MJ_per_m3": -0.11, "anisotropy_energy_meV_per_magnetic_atom": -0.042, "easy_plane_at_right_angles_to": "[1 1 −1]", "direction_is_clear_of_the_k_point_error": true, "orbital_moments_μB": {"spins along [1 1 −1]": {"Rh": 0.006, "Mn": 0.02}, "spins along [1 −1 0]": {"Rh": 0.009, "Mn": 0.021}}}, "ground_state": {"method": "r²SCAN", "program": "dft", "energy_above_hull_meV_per_atom": 0, "magnetic_order": "antiferromagnetic"}, "notes_on_the_results": {"notes": ["In the calculated order, spins are opposed in 1/4 of the Mn–Mn pairs at 4.42 Å and in half at 6.25 Å. The real crystal's pattern can be another.", "Spin–orbit coupling is added to the collinear state by second variation. In r²SCAN the spin moments within atomic spheres are Rh ±0.38 and ±0.19; Mn ±4.04 μB. The magnetic atoms are taken to be those of Mn.", "The spins lie in the plane at right angles to [1 1 −1]. Along [1 1 −1] they cost 0.042 meV per magnetic atom more, so K = −0.110 MJ/m³, to within about 0.044 from the k-points and how they are summed. The order has less symmetry than the crystal, and this is for the domain whose spins are reversed by the shortest step along [1 1 −2] and kept by that along [112].", "In meV per magnetic atom, the energy along [1 −1 0] less that along [1 1 −1] is made of +0.069 from spin–orbit coupling in second variation with smearing, +0.004 from removing the smearing and −0.115 from the dipolar fields between the atoms (without a sample's shape). Half the change in each element's spin–orbit energy is Rh +0.086, Mn +0.002, In −0.018. That splits what two elements cause together equally between them, and would add up to the first part if second order were exact.", "Orbital moments are means over a site's atoms, projected on orthogonalised (Löwdin) atomic orbitals, in second variation, and positive where parallel to the atom's spin.", "The dipolar part is summed over the spin density of the run without spin–orbit coupling. It leaves out each atom's field on itself, taking an atom to be all the points that lie nearest to it.", "In its projected form, r²SCAN sees the spin density only along the direction that is being tested, so a tilt of the spins away from that direction has no exchange field.", "The finest k-mesh has 1,352 points. The directions' energies are summed on it by tetrahedra, which have no smearing but converge more slowly with the k-mesh. The density, the spin and orbital moments and the elements' shares have a Gaussian smearing of 0.1 eV. The PAW data and the cutoff, of 528 eV, are the defaults of the DFT code.", "The remaining notes are on the crystal's structure and ground state.", "In its magnetic order, a distortion shifts atoms by up to 0.02 Å, which is averaged out in the structure that is given."]}, "run_times": {"this_property": ["r²SCAN single point (16 atoms, 169 k-points, spin-polarised): 27 s on 4 vCPUs (Intel Xeon).", "NumPy and SciPy, dipolar sum over the spin density: 7 s on 4 vCPUs (Intel Xeon).", "r²SCAN single point with force-theorem magnetic anisotropy, continued from the converged state, 2 runs (16 atoms, 169 k-points, spin-polarised): 2.0 min and 6.0 min (1,352-point k-mesh for the non-self-consistent bands) on 4 vCPUs (Intel Xeon).", "Together these used 34 vCPU-minutes."]}}